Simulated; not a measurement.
{"formula": "Ba2PdCu3Sb4", "space_group": "P-4m2", "property": "relaxed structure and formation energy", "method": {"name": "r²SCAN", "program": "dft", "known_error": "On compounds other than oxides and halides in our tests, it missed measured formation enthalpies by 0.06 eV per atom and volumes by 1.6% on average. Its competing phases and elements may have used any of our builds. Put on one zero, their energies agreed within 0.13 meV per atom in nine of ten, but about one magnetic run in fifty ended in another state."}, "notes": ["A learned potential took the relaxation's first steps, and DFT finished it. No distortion of lower symmetry was looked for, except any that an order of spins or orbitals brings, so the crystal may be unstable against one.", "The values with spin–orbit coupling rest on a further run, with no atom moved. All the others leave it out.", "The hull is built from a list of measured and predicted phases of these elements, in the same method. Most of those were relaxed by a learned potential and then loosely by DFT, which in a few left the potential's cell as it was.", "In our tests the cohesive energies of 22 transition metals missed by 0.4 eV per atom on average, and a compound carries its elements' errors in proportion.", "The states at the Fermi level are averaged over about 0.1 eV.", "A label such as Cu1 counts that element's sites, in the structure's order.", "The formation energy is relative to bcc Ba, fcc Pd (ferromagnetic in r²SCAN, unlike the real metal; the moments lower that metal by about 10 meV per Pd atom), fcc Cu and rhombohedral Sb.", "Our list of phases has no other structure of this formula, so none was compared."], "values": {"formation_energy_eV_per_atom": -0.608, "energy_above_hull_meV_per_atom": 29, "cohesive_energy_eV_per_atom": 3.61, "band_gap_eV": 0.0, "states_at_fermi_level_per_eV_per_atom": 0.39, "unenhanced_sommerfeld_coefficient_mJ_per_K2_per_mol_of_atoms": 0.93, "density_g_per_cm3": 7.36, "volume_Å3_per_atom": 23.88, "magnetic_order": "none", "formation_energy_with_spin_orbit_eV_per_atom": -0.607, "band_gap_with_spin_orbit_eV": 0.0, "states_at_fermi_level_with_spin_orbit_per_eV_per_atom": 0.38, "dimensions_of_bonding": 3, "is_polar": false, "nearest_neighbours_Å": {"Cu–Sb": 2.66, "Pd–Sb": 2.72, "Ba–Pd": 3.5}, "neighbours": {"Ba": "2 Pd at 3.50 Å, 6 Cu (2 at 3.50 and 4 at 3.64 Å) and 8 Sb (4 at 3.57 and 4 at 3.63 Å) [1 more Sb at 3.91 Å]", "Pd": "4 Sb at 2.72 Å, 4 Cu at 3.35 Å and 4 Ba at 3.50 Å", "Cu1": "4 Sb at 2.72 Å, 4 Pd at 3.35 Å and 4 Ba at 3.50 Å", "Cu2": "5 Sb (1 at 2.66 and 4 at 2.71 Å) and 4 Ba at 3.64 Å", "Sb1 and Sb2": "4 Cu at 2.71 Å, 4 Sb at 3.35 Å and 4 Ba at 3.63 Å", "Sb3": "3 Cu (1 at 2.66 and 2 at 2.72 Å), 2 Pd at 2.72 Å and 4 Ba at 3.57 Å [1 more Ba at 3.91 Å]"}, "lowest_mixture_of_other_formulas": [{"formula": "BaCu2Sb2", "space_group": "C2/m", "share_of_atoms": 0.5, "formation_energy_eV_per_atom": -0.549, "structure_is_by_analogy": true}, {"formula": "BaPdSb2", "space_group": "Cmcm", "share_of_atoms": 0.4, "formation_energy_eV_per_atom": -0.907, "structure_is_from": "the Materials Project"}, {"formula": "Cu", "share_of_atoms": 0.1}], "energy_above_that_mixture_meV_per_atom": 29}, "structure": {"cell": {"a": 4.734, "c": 10.652}, "sites": [["Ba", "2g", 0, 0.5, 0.2421], ["Pd", "1a", 0, 0, 0], ["Cu", "1b", 0.5, 0.5, 0], ["Cu", "2g", 0, 0.5, 0.6246], ["Sb", "1c", 0.5, 0.5, 0.5], ["Sb", "1d", 0, 0, 0.5], ["Sb", "2g", 0, 0.5, 0.8746]], "relaxed_in": "r²SCAN", "before_relaxation": {"source": "a calculated one from the Alexandria database", "space_group": "P-4m2", "cell": {"a": 4.752, "c": 10.801}, "sites": [["Ba", "2g", 0, 0.5, 0.2428], ["Pd", "1a", 0, 0, 0], ["Cu", "1b", 0.5, 0.5, 0], ["Cu", "2g", 0, 0.5, 0.6269], ["Sb", "1c", 0.5, 0.5, 0.5], ["Sb", "1d", 0, 0, 0.5], ["Sb", "2g", 0, 0.5, 0.8745]]}}, "notes_on_the_results": {"notes": ["No lower state came from starting with parallel or opposed spins."]}, "run_times": {"relaxation_and_ground_state": ["The learned potential PET-MAD, first guess at the structure, which DFT may not use (10 atoms): 14 s on 4 vCPUs (AMD EPYC).", "r²SCAN single point, 8 runs: from 15 s (10 atoms, 128 k-points, light settings) to 63 s (20 atoms, 64 k-points, spin-polarised, light settings) on 4 vCPUs (AMD EPYC), summing to 4.2 min.", "r²SCAN single point (20 atoms, 64 k-points, spin-polarised, light settings): 25 s on 16 vCPUs (AMD EPYC).", "r²SCAN relaxation (10 atoms, 192 k-points, 5 steps): 13 s on 16 vCPUs (AMD EPYC).", "r²SCAN single point with band energies (10 atoms, 196 k-points, bands at 121 k-points): 18 s on 16 vCPUs (AMD EPYC).", "r²SCAN single point with density of states (10 atoms, 72 k-points, 576-point k-mesh for the density of states): 35 s on 4 vCPUs (AMD EPYC).", "r²SCAN+SOC single point with density of states (10 atoms, 72 k-points, 576-point k-mesh for the density of states): 36 s on 16 vCPUs (AMD EPYC).", "Together these used 45 vCPU-minutes."]}}